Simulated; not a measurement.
{"formula": "FeTiO3", "space_group": "R-3", "property": "how the gap and the moments change with volume and pressure", "method": {"name": "a calculation under pressure, starting from the crystal as relaxed in PBE", "program": "our DFT code", "run_in": "PBE", "as_run": ["Our DFT code calculated the response to pressure, in PBE."], "in_general": "The crystal is held at 2% less and more volume, or 1% if its gap is narrow, with its shape and atoms relaxed, in the ground state's own method and magnetic order. The gap is that method's own, and not a hybrid's. No slope counts where the two sides differ widely, as when another band edge or spin state takes over. Our DFT code or VASP gives each cell's forces, stress, moments and levels. Our DFT code relaxes the atoms, and our own scripts do so for VASP, whose stress they correct for its cutoff. They also choose the cells and take differences.", "caveats": ["The ground state's runs didn't search the filling of the open d or f shell, so a state of lower energy, perhaps with a gap, may have been missed."]}, "notes": ["Our DFT code calculated the response to pressure, in PBE."], "structure": {"cell": {"a": 5.081, "c": 14.077}, "sites": [["Fe", "6c", 0, 0, 0.1488], ["Ti", "6c", 0, 0, 0.3524], ["O", "18f", 0.0159, 0.3645, 0.9204]], "relaxed_in": "PBE", "starting_structure": "a measured one from the Crystallography Open Database"}, "values": {"gap's_slope_with_the_logarithm_of_the_volume_in_eV": null, "gap's_slope_with_pressure_in_meV_per_GPa": null, "least_direct_gap's_slope_with_the_logarithm_of_the_volume_in_eV": null, "growth_of_the_moments_for_1%_more_volume_in_%": -0.01, "bulk_modulus_under_hydrostatic_pressure_in_GPa": 180}, "notes_on_the_results": {"notes": ["Under pressure: with 2% less and more volume (steps of 0.02 in ln V), and the shape and atoms relaxed, in the same magnetic order, the pressure changes by +3.78 and −3.42 GPa, which is a bulk modulus of 180 GPa. Each 1% of volume changes a by 0.27% and c by 0.46%.", "The integral of the spin density's size, which is 0.81 μB per atom, changes by 0.00% when squeezed and by −0.02% when stretched, so d ln m/d ln V is −0.01. The net moment doesn't change."]}, "run_times": {"this_calculation": ["Our DFT code, PBE relaxation in a fixed cell, 5 runs (10 atoms, 10×10×10 k-mesh, spin-polarised): from 26 s (3 steps) to 78 s (4 steps) on 16 vCPUs, summing to 5.0 min."]}}